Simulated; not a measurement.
{"formula": "HgBeTe2", "space_group": "I-42d", "property": "relaxed structure and formation energy", "method": {"name": "r²SCAN+rVV10", "program": "dft", "known_error": "On compounds with a large volume per atom in our tests, it missed measured formation enthalpies by 0.06 eV per atom and volumes by 1.7% on average. Its competing phases and elements may have used one too. Put on one zero, their energies agreed within 0.13 meV per atom in nine of ten, but about one magnetic run in fifty ended in another state."}, "notes": ["A learned potential took the relaxation's first steps, and DFT finished it. No distortion of lower symmetry was looked for, except any that an order of spins or orbitals brings, so the crystal may be unstable against one.", "The values with spin–orbit coupling rest on a further run, with no atom moved. All the others leave it out.", "The hull is built from a list of measured and predicted phases of these elements, in the same method. Most of those were relaxed by a learned potential and then loosely by DFT, which in a few left the potential's cell as it was.", "The formation energy is relative to solid Hg, hcp Be and trigonal Te.", "Our list of phases has no other structure of this formula, so none was compared.", "The gap in r²SCAN+rVV10 is typically 20 to 30% too narrow, by our tests.", "With spin–orbit coupling a gap in r²SCAN+rVV10 is usually too narrow, so it needn't be nearer the real one than the gap without."], "values": {"formation_energy_eV_per_atom": -0.298, "energy_above_hull_meV_per_atom": 13, "cohesive_energy_eV_per_atom": 2.71, "band_gap_eV": 1.45, "gap_is_direct": false, "least_direct_gap_eV": 1.47, "density_g_per_cm3": 6.97, "volume_Å3_per_atom": 27.69, "magnetic_order": "none", "formation_energy_with_spin_orbit_eV_per_atom": -0.302, "band_gap_with_spin_orbit_eV": 1.18, "least_direct_gap_with_spin_orbit_eV": 1.18, "dimensions_of_bonding": 3, "is_polar": false, "nearest_neighbours_Å": {"Be–Te": 2.45, "Hg–Te": 2.82}, "neighbours": {"Hg": "4 Te at 2.82 Å [HgTe₄ tetrahedron, angles 106 to 117°]", "Be": "4 Te at 2.45 Å [BeTe₄ tetrahedron]", "Te": "2 Be at 2.45 Å (121° apart) and 2 Hg at 2.82 Å"}, "lowest_mixture_of_other_formulas": [{"formula": "BeTe", "space_group": "F-43m", "share_of_atoms": 0.5, "formation_energy_eV_per_atom": -0.461, "structure_is_from": "the Materials Project"}, {"formula": "HgTe", "space_group": "F-43m", "share_of_atoms": 0.5, "formation_energy_eV_per_atom": -0.161, "structure_is_from": "the Materials Project"}], "energy_above_that_mixture_meV_per_atom": 13}, "structure": {"cell": {"a": 6.127, "c": 11.804}, "sites": [["Hg", "4a", 0, 0, 0], ["Be", "4b", 0, 0, 0.5], ["Te", "8d", 0.3021, 0.25, 0.125]], "relaxed_in": "r²SCAN+rVV10", "before_relaxation": {"source": "a calculated one from the Alexandria database", "space_group": "I-42d", "cell": {"a": 6.184, "c": 11.914}, "sites": [["Hg", "4a", 0, 0, 0], ["Be", "4b", 0, 0, 0.5], ["Te", "8d", 0.3052, 0.25, 0.125]]}}, "notes_on_the_results": {"notes": ["Through its 4 Te, Hg shares corners with 4 Hg (Hg–Te–Hg 98°) and 8 Be. Through its 4 Te, Be shares corners with 8 Hg and 4 Be (Be–Te–Be 121°).", "No moments survive from a start with parallel spins.", "The band gap is indirect, from Γ to a point near k = (0, 0, 0.4). At their nearest, the two edges' k-points lie 0.21 Å⁻¹ apart. The least direct gap lies at Γ. Here k is in the reciprocal axes of the conventional cell."]}, "run_times": {"relaxation_and_ground_state": ["The learned potential PET-MAD, first guess at the structure, which DFT may not use (8 atoms): 12 s on 4 vCPUs (AMD EPYC).", "r²SCAN+rVV10 single point, 3 runs (8 atoms): from 6 s (32 k-points) to 12 s (200 k-points) on 4 vCPUs (AMD EPYC), summing to 30 s.", "r²SCAN+rVV10 relaxation (8 atoms, 75 k-points, 5 steps): 12 s on 4 vCPUs (AMD EPYC).", "r²SCAN+rVV10 single point with band energies, 2 runs (8 atoms, 75 k-points): 8 s (bands at 19 k-points) and 17 s (bands at 50 k-points) on 4 vCPUs (AMD EPYC).", "r²SCAN+rVV10+SOC single point with band energies, 2 runs (8 atoms, 32 k-points): 10 s (bands at 9 k-points) and 12 s (with a search for the band edges over many further k-points) on 16 vCPUs (AMD EPYC).", "Together these used 11 vCPU-minutes."]}}